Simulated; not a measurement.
{"series": "Selective deposition: a molecule's loss from a layer of BuPO₃H₂ [butylphosphonic acid] on amorphous MoO₃ with 4.1 OH per nm² (a model of molybdenum's native oxide), by each co-reactant", "what_changes": "the co-reactant", "about": "These values are gathered from the members' own records, and the series may have further members that aren't given here. A pair of members is compared in the methods that have both. The methods disagree on it if two put it in opposite orders, each by more than any stated margin, and it's otherwise too close to tell if one is within that margin. Signs are counted likewise. A percentage is null where the mean size is within the margin. Agreement between methods doesn't show that they're right.", "quantities": [{"quantity": "the energy of the fastest reaction's top, from the reactants, in eV", "methods_and_checks": ["Each member is the first loss from one small, full layer, of a molecule from its better-held half (or of the nearest pairs, for a disulfide). A molecule's going back as it came is left out of the losses by heat. Which sorts were searched depends on what lies near those molecules, such as a proton of the face's, so a difference between members may be their packings' doing. A lower path, or another reaction altogether, may exist. Plane-wave PAW DFT on slabs in the DFT code. Learned potentials proposed the structures, r²SCAN+rVV10 converged them, and any other method is a single point on those. Energies have no zero-point terms. The fastest of the searched reactions is taken for each member, by transition-state theory at 250 °C and 10 Pa, so its sort can change along the series. No rate can exceed the gas's collisions with a site. A star marks what is bound to the surface, and an amorphous face is one small patch, whose sites may not be typical. A product can fall back until its by-product leaves, or until a further step uses it up, which is assumed to take a second. An H atom that splits off an arriving molecule on a metal is assumed not to return. This method's transition states missed our check against measurements: r²SCAN+rVV10 put 18 of 19, mostly of small molecules on silicon and metals, lower against the gas than experiments do, and was off by 0.38 eV on average (76% of their mean size, or 3.7 decades in a rate at 250 °C), and rev-vdW-DF2 by 0.30 eV (59%). A second check judged r²SCAN+rVV10's mean errors by pass marks that we fixed beforehand. Its measurements are mostly of small molecules, and its desorptions mostly of weakly bound ones, near 200 K. The 55 free-energy barriers to desorption from metals were 22% off, mostly too high, which passes, but is no better than guessing one value for all (rev-vdW-DF2 was 30% off, mostly too low, and misses). Without Au and Ag r²SCAN+rVV10's error is 32%, which would miss. The 31 on bare oxides and graphite were 18% off, which passes (rev-vdW-DF2 was 29% off, and misses). The 20 prefactors of desorption were 1.5 decades off, mostly too high, which only just passes, but is no better than guessing one value for all. The 16 free-energy barriers to a first reaction on metals were 26% off, mostly too low, which misses (rev-vdW-DF2 was 26% off, mostly too low, and misses). The 14 free-energy barriers to a layer's decomposition on metals were 51% off, mostly too high, which misses, and is no better than guessing one value for all (rev-vdW-DF2 was 50% off, and misses). The worst was four times too high, in a perfect layer that left its fragments no free site, and 3 more layers gave no value. The 10 chances that a precursor reacts at a collision were 4.2 decades off, too high in 8, which misses, and is no better than guessing one value for all (rev-vdW-DF2 was 4.0 decades off, too high in 8, and misses). About half of those references are our estimates from the dose that saturates a face, whereas the calculation is for its best site. The 12 chances that H₂ or CH₄ reacts at a collision with a metal were 1.6 decades off, too high in 12, which passes (rev-vdW-DF2 was 1.0 decades off, too high in 10, and passes). The 43 full layers' densities were 27% off, which misses. On metals the outcome was right for 42 of 43 molecules that react on heating, and 18 of 27 that leave whole, which misses. Another 5 of its slowest cases hadn't ended. No rate was checked for a precursor of Mo, Ru or Hf, on a native oxide, or for any precursor on a layer. These are calculated steps on ideal slabs, and no forecast of whether or where a film grows, even where the methods agree. A rule that we built on such steps called 22 of 50 published cases of selective deposition rightly (44%), where always saying “no selectivity” gets 25."], "members": [{"member": "H₂ [hydrogen]", "note": "C₄H₁₀O₃P* + H₂ → BuPO₃H₂ + H*. Its top is no saddle, but a structure on the way that stands in for one, so it's rough. An estimate of a top's vibrations is raised by 0.15 eV at 500 K, which is the median excess of the calculated ones in like losses. In r²SCAN+rVV10 its products lie 0.79 eV above that top, which can matter more to its rate. D3's coefficients for Mo switch near these structures, by a step of about 0.18 eV for each such atom, so HSE06-D3(BJ)'s values are less sure. The layer is crowded, in that its weakest molecule gains 0.4 eV less than a lone one in r²SCAN+rVV10. Any one molecule's loss can relieve that, so a fast loss may only thin the layer.", "r²SCAN+rVV10": 1.26, "rev-vdW-DF2": 1.22, "optB88-vdW": 1.31, "HSE06-D3(BJ)": 1.16, "ωB97M-V": 1.65}, {"member": "H₂O [water]", "note": "C₄H₁₀O₃P* + H₂O → BuPO₃H₂ + OH*. Its top is no saddle, but a structure on the way that stands in for one, so it's rough. An estimate of a top's vibrations is raised by 0.18 eV at 500 K, which is the median excess of the calculated ones in like losses. In r²SCAN+rVV10 its products lie 0.22 eV above that top, which can matter more to its rate. D3's coefficients for Mo switch near these structures, by a step of about 0.18 eV for each such atom, so HSE06-D3(BJ)'s values are less sure. The layer is crowded, in that its weakest molecule gains 0.4 eV less than a lone one in r²SCAN+rVV10. Any one molecule's loss can relieve that, so a fast loss may only thin the layer.", "r²SCAN+rVV10": 0.87, "rev-vdW-DF2": 0.84, "optB88-vdW": 0.81, "HSE06-D3(BJ)": 0.7, "ωB97M-V": 0.95}], "agreement": {"margin": 0.03, "all methods": {"on_each_member's_sign": {"agree": 2, "disagree": 0}, "on_each_pair's_order": {"agree": 1, "disagree": 0}}, "rev-vdW-DF2 against r²SCAN+rVV10": {"on_each_member's_sign": {"agree": 2, "disagree": 0}, "on_each_pair's_order": {"agree": 1, "disagree": 0}, "mean_difference": -0.035, "mean_absolute_difference_as_percent_of_the_mean_size": 3.3, "mean_absolute_difference_in_changes_between_members_as_percent_of_their_mean_size": 2.6}, "optB88-vdW against r²SCAN+rVV10": {"on_each_member's_sign": {"agree": 2, "disagree": 0}, "on_each_pair's_order": {"agree": 1, "disagree": 0}, "mean_difference": -0.005, "mean_absolute_difference_as_percent_of_the_mean_size": 5.2, "mean_absolute_difference_in_changes_between_members_as_percent_of_their_mean_size": 28.2}, "HSE06-D3(BJ) against r²SCAN+rVV10": {"on_each_member's_sign": {"agree": 2, "disagree": 0}, "on_each_pair's_order": {"agree": 1, "disagree": 0}, "mean_difference": -0.135, "mean_absolute_difference_as_percent_of_the_mean_size": 12.7, "mean_absolute_difference_in_changes_between_members_as_percent_of_their_mean_size": 17.9}, "ωB97M-V against r²SCAN+rVV10": {"on_each_member's_sign": {"agree": 2, "disagree": 0}, "on_each_pair's_order": {"agree": 1, "disagree": 0}, "mean_difference": 0.235, "mean_absolute_difference_as_percent_of_the_mean_size": 22.1, "mean_absolute_difference_in_changes_between_members_as_percent_of_their_mean_size": 79.5}}}, {"quantity": "the fastest reaction's barrier from the bound molecule, in eV", "methods_and_checks": ["Each member is the first loss from one small, full layer, of a molecule from its better-held half (or of the nearest pairs, for a disulfide). A molecule's going back as it came is left out of the losses by heat. Which sorts were searched depends on what lies near those molecules, such as a proton of the face's, so a difference between members may be their packings' doing. A lower path, or another reaction altogether, may exist. Plane-wave PAW DFT on slabs in the DFT code. Learned potentials proposed the structures, r²SCAN+rVV10 converged them, and any other method is a single point on those. Energies have no zero-point terms. The fastest of the searched reactions is taken for each member, by transition-state theory at 250 °C and 10 Pa, so its sort can change along the series. No rate can exceed the gas's collisions with a site. A star marks what is bound to the surface, and an amorphous face is one small patch, whose sites may not be typical. A product can fall back until its by-product leaves, or until a further step uses it up, which is assumed to take a second. An H atom that splits off an arriving molecule on a metal is assumed not to return. This method's transition states missed our check against measurements: r²SCAN+rVV10 put 18 of 19, mostly of small molecules on silicon and metals, lower against the gas than experiments do, and was off by 0.38 eV on average (76% of their mean size, or 3.7 decades in a rate at 250 °C), and rev-vdW-DF2 by 0.30 eV (59%). A second check judged r²SCAN+rVV10's mean errors by pass marks that we fixed beforehand. Its measurements are mostly of small molecules, and its desorptions mostly of weakly bound ones, near 200 K. The 55 free-energy barriers to desorption from metals were 22% off, mostly too high, which passes, but is no better than guessing one value for all (rev-vdW-DF2 was 30% off, mostly too low, and misses). Without Au and Ag r²SCAN+rVV10's error is 32%, which would miss. The 31 on bare oxides and graphite were 18% off, which passes (rev-vdW-DF2 was 29% off, and misses). The 20 prefactors of desorption were 1.5 decades off, mostly too high, which only just passes, but is no better than guessing one value for all. The 16 free-energy barriers to a first reaction on metals were 26% off, mostly too low, which misses (rev-vdW-DF2 was 26% off, mostly too low, and misses). The 14 free-energy barriers to a layer's decomposition on metals were 51% off, mostly too high, which misses, and is no better than guessing one value for all (rev-vdW-DF2 was 50% off, and misses). The worst was four times too high, in a perfect layer that left its fragments no free site, and 3 more layers gave no value. The 10 chances that a precursor reacts at a collision were 4.2 decades off, too high in 8, which misses, and is no better than guessing one value for all (rev-vdW-DF2 was 4.0 decades off, too high in 8, and misses). About half of those references are our estimates from the dose that saturates a face, whereas the calculation is for its best site. The 12 chances that H₂ or CH₄ reacts at a collision with a metal were 1.6 decades off, too high in 12, which passes (rev-vdW-DF2 was 1.0 decades off, too high in 10, and passes). The 43 full layers' densities were 27% off, which misses. On metals the outcome was right for 42 of 43 molecules that react on heating, and 18 of 27 that leave whole, which misses. Another 5 of its slowest cases hadn't ended. No rate was checked for a precursor of Mo, Ru or Hf, on a native oxide, or for any precursor on a layer. These are calculated steps on ideal slabs, and no forecast of whether or where a film grows, even where the methods agree. A rule that we built on such steps called 22 of 50 published cases of selective deposition rightly (44%), where always saying “no selectivity” gets 25."], "members": [{"member": "H₂ [hydrogen]", "note": "C₄H₁₀O₃P* + H₂ → BuPO₃H₂ + H*. Its top is no saddle, but a structure on the way that stands in for one, so it's rough. An estimate of a top's vibrations is raised by 0.15 eV at 500 K, which is the median excess of the calculated ones in like losses. In r²SCAN+rVV10 its products lie 0.79 eV above that top, which can matter more to its rate. D3's coefficients for Mo switch near these structures, by a step of about 0.18 eV for each such atom, so HSE06-D3(BJ)'s values are less sure. The layer is crowded, in that its weakest molecule gains 0.4 eV less than a lone one in r²SCAN+rVV10. Any one molecule's loss can relieve that, so a fast loss may only thin the layer.", "r²SCAN+rVV10": 1.33, "rev-vdW-DF2": 1.3, "optB88-vdW": 1.42, "HSE06-D3(BJ)": 1.24, "ωB97M-V": 1.74}, {"member": "H₂O [water]", "note": "C₄H₁₀O₃P* + H₂O → BuPO₃H₂ + OH*. Its top is no saddle, but a structure on the way that stands in for one, so it's rough. An estimate of a top's vibrations is raised by 0.18 eV at 500 K, which is the median excess of the calculated ones in like losses. In r²SCAN+rVV10 its products lie 0.22 eV above that top, which can matter more to its rate. D3's coefficients for Mo switch near these structures, by a step of about 0.18 eV for each such atom, so HSE06-D3(BJ)'s values are less sure. The layer is crowded, in that its weakest molecule gains 0.4 eV less than a lone one in r²SCAN+rVV10. Any one molecule's loss can relieve that, so a fast loss may only thin the layer.", "r²SCAN+rVV10": 1.33, "rev-vdW-DF2": 1.26, "optB88-vdW": 1.28, "HSE06-D3(BJ)": 1.12, "ωB97M-V": 1.4}], "agreement": {"margin": 0.03, "all methods": {"on_each_member's_sign": {"agree": 2, "disagree": 0}, "on_each_pair's_order": {"agree": 0, "disagree": 0, "too_close_to_tell": 1}}, "rev-vdW-DF2 against r²SCAN+rVV10": {"on_each_member's_sign": {"agree": 2, "disagree": 0}, "on_each_pair's_order": {"agree": 0, "disagree": 0, "too_close_to_tell": 1}, "mean_difference": -0.05, "mean_absolute_difference_as_percent_of_the_mean_size": 3.8, "mean_absolute_difference_in_changes_between_members_as_percent_of_their_mean_size": null}, "optB88-vdW against r²SCAN+rVV10": {"on_each_member's_sign": {"agree": 2, "disagree": 0}, "on_each_pair's_order": {"agree": 0, "disagree": 0, "too_close_to_tell": 1}, "mean_difference": 0.02, "mean_absolute_difference_as_percent_of_the_mean_size": 5.3, "mean_absolute_difference_in_changes_between_members_as_percent_of_their_mean_size": null}, "HSE06-D3(BJ) against r²SCAN+rVV10": {"on_each_member's_sign": {"agree": 2, "disagree": 0}, "on_each_pair's_order": {"agree": 0, "disagree": 0, "too_close_to_tell": 1}, "mean_difference": -0.15, "mean_absolute_difference_as_percent_of_the_mean_size": 11.3, "mean_absolute_difference_in_changes_between_members_as_percent_of_their_mean_size": null}, "ωB97M-V against r²SCAN+rVV10": {"on_each_member's_sign": {"agree": 2, "disagree": 0}, "on_each_pair's_order": {"agree": 0, "disagree": 0, "too_close_to_tell": 1}, "mean_difference": 0.24, "mean_absolute_difference_as_percent_of_the_mean_size": 18.0, "mean_absolute_difference_in_changes_between_members_as_percent_of_their_mean_size": null}}}, {"quantity": "the fastest reaction's effective free-energy barrier G at 250 °C and 10 Pa, in eV, such that its rate for a site is (kT/h) exp(−G/kT)", "methods_and_checks": ["Each member is the first loss from one small, full layer, of a molecule from its better-held half (or of the nearest pairs, for a disulfide). A molecule's going back as it came is left out of the losses by heat. Which sorts were searched depends on what lies near those molecules, such as a proton of the face's, so a difference between members may be their packings' doing. A lower path, or another reaction altogether, may exist. Plane-wave PAW DFT on slabs in the DFT code. Learned potentials proposed the structures, r²SCAN+rVV10 converged them, and any other method is a single point on those. Energies have no zero-point terms. The fastest of the searched reactions is taken for each member, by transition-state theory at 250 °C and 10 Pa, so its sort can change along the series. No rate can exceed the gas's collisions with a site. A star marks what is bound to the surface, and an amorphous face is one small patch, whose sites may not be typical. A product can fall back until its by-product leaves, or until a further step uses it up, which is assumed to take a second. An H atom that splits off an arriving molecule on a metal is assumed not to return. This method's transition states missed our check against measurements: r²SCAN+rVV10 put 18 of 19, mostly of small molecules on silicon and metals, lower against the gas than experiments do, and was off by 0.38 eV on average (76% of their mean size, or 3.7 decades in a rate at 250 °C), and rev-vdW-DF2 by 0.30 eV (59%). A second check judged r²SCAN+rVV10's mean errors by pass marks that we fixed beforehand. Its measurements are mostly of small molecules, and its desorptions mostly of weakly bound ones, near 200 K. The 55 free-energy barriers to desorption from metals were 22% off, mostly too high, which passes, but is no better than guessing one value for all (rev-vdW-DF2 was 30% off, mostly too low, and misses). Without Au and Ag r²SCAN+rVV10's error is 32%, which would miss. The 31 on bare oxides and graphite were 18% off, which passes (rev-vdW-DF2 was 29% off, and misses). The 20 prefactors of desorption were 1.5 decades off, mostly too high, which only just passes, but is no better than guessing one value for all. The 16 free-energy barriers to a first reaction on metals were 26% off, mostly too low, which misses (rev-vdW-DF2 was 26% off, mostly too low, and misses). The 14 free-energy barriers to a layer's decomposition on metals were 51% off, mostly too high, which misses, and is no better than guessing one value for all (rev-vdW-DF2 was 50% off, and misses). The worst was four times too high, in a perfect layer that left its fragments no free site, and 3 more layers gave no value. The 10 chances that a precursor reacts at a collision were 4.2 decades off, too high in 8, which misses, and is no better than guessing one value for all (rev-vdW-DF2 was 4.0 decades off, too high in 8, and misses). About half of those references are our estimates from the dose that saturates a face, whereas the calculation is for its best site. The 12 chances that H₂ or CH₄ reacts at a collision with a metal were 1.6 decades off, too high in 12, which passes (rev-vdW-DF2 was 1.0 decades off, too high in 10, and passes). The 43 full layers' densities were 27% off, which misses. On metals the outcome was right for 42 of 43 molecules that react on heating, and 18 of 27 that leave whole, which misses. Another 5 of its slowest cases hadn't ended. No rate was checked for a precursor of Mo, Ru or Hf, on a native oxide, or for any precursor on a layer. These are calculated steps on ideal slabs, and no forecast of whether or where a film grows, even where the methods agree. A rule that we built on such steps called 22 of 50 published cases of selective deposition rightly (44%), where always saying “no selectivity” gets 25."], "members": [{"member": "H₂ [hydrogen]", "note": "C₄H₁₀O₃P* + H₂ → BuPO₃H₂ + H*. Its top is no saddle, but a structure on the way that stands in for one, so it's rough. An estimate of a top's vibrations is raised by 0.15 eV at 500 K, which is the median excess of the calculated ones in like losses. In r²SCAN+rVV10 its products lie 0.79 eV above that top, which can matter more to its rate. In r²SCAN+rVV10 that rate is 10^-11.1 s⁻¹. D3's coefficients for Mo switch near these structures, by a step of about 0.18 eV for each such atom, so HSE06-D3(BJ)'s values are less sure. The layer is crowded, in that its weakest molecule gains 0.4 eV less than a lone one in r²SCAN+rVV10. Any one molecule's loss can relieve that, so a fast loss may only thin the layer.", "r²SCAN+rVV10": 2.51, "rev-vdW-DF2": 2.47, "optB88-vdW": 2.58, "HSE06-D3(BJ)": 2.41, "ωB97M-V": 2.9}, {"member": "H₂O [water]", "note": "C₄H₁₀O₃P* + H₂O → BuPO₃H₂ + OH*. Its top is no saddle, but a structure on the way that stands in for one, so it's rough. An estimate of a top's vibrations is raised by 0.18 eV at 500 K, which is the median excess of the calculated ones in like losses. In r²SCAN+rVV10 its products lie 0.22 eV above that top, which can matter more to its rate. In r²SCAN+rVV10 that rate is 10^-8.3 s⁻¹. D3's coefficients for Mo switch near these structures, by a step of about 0.18 eV for each such atom, so HSE06-D3(BJ)'s values are less sure. The layer is crowded, in that its weakest molecule gains 0.4 eV less than a lone one in r²SCAN+rVV10. Any one molecule's loss can relieve that, so a fast loss may only thin the layer.", "r²SCAN+rVV10": 2.21, "rev-vdW-DF2": 2.18, "optB88-vdW": 2.15, "HSE06-D3(BJ)": 2.04, "ωB97M-V": 2.29}], "agreement": {"margin": 0.05, "all methods": {"on_each_member's_sign": {"agree": 2, "disagree": 0}, "on_each_pair's_order": {"agree": 1, "disagree": 0}}, "rev-vdW-DF2 against r²SCAN+rVV10": {"on_each_member's_sign": {"agree": 2, "disagree": 0}, "on_each_pair's_order": {"agree": 1, "disagree": 0}, "mean_difference": -0.035, "mean_absolute_difference_as_percent_of_the_mean_size": 1.5, "mean_absolute_difference_in_changes_between_members_as_percent_of_their_mean_size": 3.3}, "optB88-vdW against r²SCAN+rVV10": {"on_each_member's_sign": {"agree": 2, "disagree": 0}, "on_each_pair's_order": {"agree": 1, "disagree": 0}, "mean_difference": 0.005, "mean_absolute_difference_as_percent_of_the_mean_size": 2.8, "mean_absolute_difference_in_changes_between_members_as_percent_of_their_mean_size": 43.3}, "HSE06-D3(BJ) against r²SCAN+rVV10": {"on_each_member's_sign": {"agree": 2, "disagree": 0}, "on_each_pair's_order": {"agree": 1, "disagree": 0}, "mean_difference": -0.135, "mean_absolute_difference_as_percent_of_the_mean_size": 5.7, "mean_absolute_difference_in_changes_between_members_as_percent_of_their_mean_size": 23.3}, "ωB97M-V against r²SCAN+rVV10": {"on_each_member's_sign": {"agree": 2, "disagree": 0}, "on_each_pair's_order": {"agree": 1, "disagree": 0}, "mean_difference": 0.235, "mean_absolute_difference_as_percent_of_the_mean_size": 10.0, "mean_absolute_difference_in_changes_between_members_as_percent_of_their_mean_size": 103.3}}}]}